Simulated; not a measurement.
{"formula": "RbTmO2", "space_group": "R-3m", "property": "core-level binding energy in X-ray photoemission", "of": {"line": "Rb 3d5/2"}, "method": {"name": "HSE06 without the valence electrons' spin–orbit coupling, with a core electron taken out of one atom in a supercell of 64 atoms, and the valence electrons relaxed (ΔSCF)", "program": "our DFT code", "known_error": "In our tests without moments, this calculation in HSE06 put 15 measured lines of elements past Ti too low by 0.4 to 2.8 eV, so only differences between one element's crystals should be set against measurements."}, "notes": ["The hole leaves the supercell charged. Our DFT code adds 0.59 eV for its periodic images, with the electrons' permittivity of 3.2 to 3.5 that it gives in r²SCAN.", "Counted from the valence band's top, an energy tells as much of that top as of the atom's charge, and a spectrum that is counted from the Fermi level would lie higher.", "The 4f electrons of Tm are held in the core, so the line is counted from a valence band's top that leaves out their levels, though those may be the real crystal's highest filled ones.", "The energies are the calculation's own, with no measured line to set their scale. In the supercell, our DFT code's search for a lower state of the electrons was off. Satellites, vibrations and surfaces are left out.", "The remaining notes are on the crystal's structure and ground state.", "Tm is calculated as trivalent, with its 4f electrons held in the core, so their moment and levels are left out. Its PAW file is pslibrary's, regenerated with an added f projector that was set by agreement with VASP.", "Tm's empty 4f level may really lie below the conduction band, and narrow the gap.", "The gap in r²SCAN is usually too narrow, unless a real 4f level lies inside it."], "structure": {"cell": {"a": 3.413, "c": 19.455}, "sites": [["Rb", "3a", 0, 0, 0], ["Tm", "3b", 0, 0, 0.5], ["O", "6c", 0, 0, 0.2244]], "relaxed_in": "r²SCAN", "starting_structure": "a measured one from the Crystallography Open Database"}, "values": {"binding_energy_from_the_valence_band_top_eV": 107.13, "counted_from": "the valence band's top"}, "ground_state": {"method": "r²SCAN", "program": "our DFT code", "energy_above_hull_meV_per_atom": 0, "magnetic_order_without_4f_moments": "none"}, "notes_on_the_results": {"notes": ["The same calculation in plain r²SCAN gives 109.17 eV. Part of that difference is the core's own, and alike in all of the element's crystals."]}, "run_times": {"this_property": ["Our DFT code, HSE06 single point (4 atoms, 64 k-points): 12 s on 16 vCPUs (Intel Xeon).", "Our DFT code, r²SCAN DFPT permittivity and Born charges with their ground state (4 atoms, 196 k-points, 256-point k-mesh for the field's response in a reduced basis, 672-point k-mesh for the sum of the electric susceptibility): 99 s on 4 vCPUs (Intel Xeon).", "pydefect, image-charge correction: 3 s on 4 vCPUs (AMD EPYC).", "Our DFT code, HSE06 ΔSCF core-level binding energy from a ground state and a spin-polarised core-hole run (64 atoms, 4 k-points): 13 min on 16 vCPUs (Intel Xeon).", "Our DFT code, r²SCAN single point (4 atoms, 64 k-points): 5 s on 4 vCPUs (Intel Xeon).", "Our DFT code, r²SCAN ΔSCF core-level binding energy from a ground state and a spin-polarised core-hole run (64 atoms, 4 k-points): 48 s on 16 vCPUs (Intel Xeon).", "Together these used 3.8 vCPU-hours."]}}